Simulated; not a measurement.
{"formula": "Hf6NiSb2", "space_group": "P-62m", "property": "vacancy", "of": {"defect": "Sb vacancy", "charge": 0}, "method": {"name": "r²SCAN supercell, relaxed in a fixed cell", "program": "dft", "known_error": "In 25 pure metals the vacancy's energy was 0.3 eV from the measured one on average and up to 1.1 eV off; no alloy or metallic compound was checked, and of magnetic compounds only two oxides, whose O vacancies were 0.3 and 0.9 eV too high."}, "notes": ["It is in a supercell of 54 atoms that repeats every 10.5 Å.", "In the compound the chemical potential of Sb is at most its element's, and wherever it is lower, the vacancy costs less by as much.", "The values leave out spin–orbit coupling."], "values": {"formation_energy_with_its_atom_put_in_its_element_eV": 4.39, "the_same_with_no_atom_moved_eV": 4.52, "element_as": "rhombohedral Sb (space group R-3m)", "change_of_net_moment_muB": 0.0}, "structure": {"cell": {"a": 7.676, "c": 3.614}, "sites": [["Hf", "3f", 0.3988, 0, 0], ["Hf", "3g", 0.7604, 0, 0.5], ["Ni", "1a", 0, 0, 0], ["Sb", "2d", "1/3", "2/3", 0.5]], "relaxed_in": "r²SCAN", "starting_structure": "a calculated one from the Materials Project"}, "ground_state": {"method": "r²SCAN", "program": "dft", "energy_above_hull_meV_per_atom": 0, "magnetic_order": "none"}, "notes_on_the_results": {"notes": ["Relaxing moves the nearest atoms: 9 Hf by 0.03 Å inwards on average.", "A learned potential (PET-OMat) gave DFT its first guess, and found no other low minimum by pushing the atoms around this vacancy."]}, "run_times": {"this_property": ["The learned potential PET-OMat, relaxations of a supercell with a vacancy (53 atoms, 1 defect position): 21 s on 16 vCPUs (Intel Xeon).", "r²SCAN relaxation in a fixed cell, 2 runs (3×3×3 k-mesh): 76 s (54 atoms, 4 steps) and 96 s (53 atoms, 5 steps) on 16 vCPUs (AMD EPYC).", "r²SCAN single point, 5 runs: from 46 s (53 atoms, 3×3×3 k-mesh) to 4.2 min (53 atoms, 3×3×3 k-mesh, spin-polarised) on 16 vCPUs (AMD EPYC), summing to 14 min.", "r²SCAN single point (9 atoms, 162 k-points): 19 s on 4 vCPUs (AMD EPYC).", "Together these used 4.5 vCPU-hours.", "Its runs, timed or not, include those on the perfect crystal, but not any shared ones behind its element's energy."]}}